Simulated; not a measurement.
{"defect": "In in place of Hf", "place": "1.2 Å into the amorphous HfO₂ from interface 1, amorphous In₃GaZn₂O₈ under amorphous HfO₂", "stack": "amorphous HfO₂ on amorphous In₃GaZn₂O₈", "series": ["In on the Hf site of amorphous HfO₂ in a stack of amorphous HfO₂ on amorphous In₃GaZn₂O₈, by its depth at interface 1, amorphous In₃GaZn₂O₈ under amorphous HfO₂"], "model": "The clean cell has 260 atoms and is 11.0 × 11.0 Å in the plane. It repeats 14 Å of amorphous In₃GaZn₂O₈ and 12 Å of amorphous HfO₂, with no vacuum. The periodic stack has 14 Å of amorphous In₃GaZn₂O₈ and 12 Å of amorphous HfO₂, with two abrupt interfaces and no hydrogen. Both glasses were melted and quenched together, with walls to keep their cations from mixing, on the learned potential NEP89, and then annealed on the learned potential PET-MAD, while a restraint kept the layers from polarising along the normal. This one was chosen from 8 that r²SCAN relaxed, by their energies, gaps, built-in fields and odd coordinations. It was quenched as InGaZnO₄, and In then replaced half of the Ga, evenly in depth and on the sites with more neighbours. r²SCAN aged it by keeping whichever of 812 local disturbances lowered it, and relaxed its atoms and its period at a fixed area. The glass rearranged on that replacement, with atoms moving by up to 2.3 Å, so a site may have other neighbours than in the InGaZnO₄ stack. The disorder of so small a cell leaves a built-in field of about 0.4 V/nm in the amorphous In₃GaZn₂O₈, in r²SCAN. It is one model of many possible local structures.", "method": "Plane-wave PAW DFT in our DFT code, with waves that fade out about a cutoff of 510 eV and end at 561, the one k-point (¼, ¼, ¼) and 0.01 eV of Gaussian smearing. The meta-GGA r²SCAN and the screened hybrid HSE06 each relaxed all the atoms, at a fixed lattice. The learned potential PET-MAD, which knows no charge, relaxed 46 starts near this site and proposed 10 forms. Rough neutral single points, and then the relaxed states' orbitals, suggested which charges could be stable with the Fermi level between about -0.4 and 3.9 eV on HSE06's scale below. No charge past ±4 was tried, nor past ±2 in a cell that differs from the clean one only by an O atom or an added H. r²SCAN relaxed the likeliest forms, and some that were built by rule, with the charge 0 or −1. In each charge that it held, it also relaxed any new form among the lowest two that another learned potential found from those forms and 32 or more distortions. That search had two rounds, whose starts and forms are counted together, repeats included. The second had more and other distortions, and handed up to twice as many forms to r²SCAN. HSE06 relaxed the lowest of them and further starts, with the charge +1, 0 or −1. Each charge's lowest state was then solved again, in every functional, with a free spin and a search for lower electronic states. A charge counts only if it stays at the defect. Its periodic images are removed by this study's own solution of Komsa and Pasquarello's model, with a Gaussian charge and a fitted dipole between layers of calculated permittivity, lined up at the far atoms. As a check, HSE06 relaxed each state again in a cell of twice the area, without that search. A layer's band edges are calculated apart, in the same functional on a k-mesh, and lined up by the potential at its inner atoms. They are the bulk material's, and lack a thin layer's confinement, though a monolayer's are those of the lone sheet. A crystal's have r²SCAN's shift from spin–orbit coupling, which nothing else has, and a glass's lie in the tails of its bands. No energy has vibrations or temperature.", "known_errors": "Against 10 measured levels of dangling bonds at Si and SiC under SiO₂, HSE06 was 0.58 eV off on average (28% of the gap). That failed our check, as it did no better between like cases than predicting no change. On Si its +1/0 levels were on average 0.31 eV too low (28%), and its 0/−1 levels 0.13 eV too high (12%). On SiC those of a C adatom over a second-layer C, which may not be the measured centre, were 2.01 eV too high (62%). Against 46 measured levels of main-group defects in bulk crystals, placed in the middle of such stacks' channels, HSE06 gave a value for 43, and was 0.13 eV off on average (7% of the gap). That missed our marks, but beat predicting no change between like cases. Against 24 measured levels of transition metals placed likewise, HSE06 was 0.18 eV off on average (13% of the gap). That passed our check. Against 9 measured levels in insulators, which are less surely assigned, HSE06 gave a value for 7, and was 0.54 eV off on average (8% of the insulator's calculated gap), mostly too low. That missed our marks, but beat predicting no change between like cases. Against 36 measured valence offsets at insulators, HSE06 was 0.73 eV off on average (36% of their size), mostly too low. That missed our marks, but beat predicting no change between like cases. HSE06's isotropic hyperfine couplings were a median of 22% from 9 measured ones. That missed our marks, but beat predicting no change between like cases. A 4×4 k-mesh moved r²SCAN's formation energies of seven defects by up to 0.03 eV (about 1%) in a stack on Si that is 12 Å wide, and a Si vacancy's by 0.18 eV (about 5%) in one of 11 Å. The search for forms had one round unless the method says two, and it can miss a lower one, above all in a glass. After one round, a harder search put some charge over 0.1 eV lower in r²SCAN in 18 of 70 random defects, by 0.55 eV on average (19% of those formation energies) and up to 1.3. After two, a third round did so in 8 of 50 others, by 0.47 eV on average (23% of those formation energies) and up to 1.0. A state with fewer than two unpaired electrons had our DFT code's light search for lower electronic states, and its standard one lowered none of 180 such states. In 139 defects, VASP's r²SCAN levels on the same structures differed by 0.02 eV on average (0.8% of the first layer's HSE06 gap).", "notes": ["The defect may have further levels in its own layer's wider gap, since a charge whose orbital lies in the bands of amorphous In₃GaZn₂O₈ can't be kept on it here.", "A level within about 1 eV of an edge of amorphous HfO₂ may be that of a carrier which the glass traps by itself, beside the defect.", "At a level outside the gap of amorphous In₃GaZn₂O₈, one of the two charges would in time give its carrier to those bands. It stays at the defect here, since this thin cell's gap is wider or its own atoms hold it."], "conventions": "Edges, levels and orbitals count from each functional's own valence edge of amorphous In₃GaZn₂O₈, where that layer comes nearest to the defect. A formation energy has the Fermi level there, and exchanges atoms with tetragonal In and hcp Hf. A solid element has its r²SCAN structure, a dense k-mesh, and no spin unless it's Cr, Mn, Fe, Co or Ni. A hybrid's energy for a metal is a doubtful zero, as the program often warned there of an unstable state, and its search lowered Co and Ni by 0.1 to 0.3 eV an atom. Atoms keep their numbers in the clean stack. The near atoms' places count from the defect's centre, with z across the layers. Each is at its periodic image nearest that, so a bond may cross the cell's edge. An IAO charge is an atom's charge in our DFT code's intrinsic atomic orbitals. A distortion includes any shift of whole layers against each other, which so small a cell can exaggerate.", "the_site_in_the_clean_stack_in_HSE06": {"atoms": [{"atom": "Hf143", "bonds_angstrom": ["O 2.029", "O 2.042", "O 2.097", "O 2.102", "O 2.187", "O 2.282"], "iao_charge": 1.6}]}, "band_edges_eV": {"HSE06": {"amorphous In₃GaZn₂O₈": {"valence": 0.0, "conduction": 2.26}, "amorphous HfO₂": {"valence": -0.43, "conduction": 5.13}}, "HISS": {"amorphous In₃GaZn₂O₈": {"valence": 0.0, "conduction": 3.19}, "amorphous HfO₂": {"valence": -0.47, "conduction": 5.88}}, "TASK": {"amorphous In₃GaZn₂O₈": {"valence": 0.0, "conduction": 2.07}, "amorphous HfO₂": {"valence": -0.6, "conduction": 4.72}}, "r²SCAN": {"amorphous In₃GaZn₂O₈": {"valence": 0.0, "conduction": 1.18}, "amorphous HfO₂": {"valence": -0.52, "conduction": 3.92}}}, "lowest held charges as the Fermi level rises through the gap of amorphous In₃GaZn₂O₈": {"HSE06": ["−1"], "HISS": ["0", "−1"], "TASK": ["−1"], "r²SCAN": ["−1"]}, "charge_transition_levels": [{"charges": "0/−1", "eV": {"HSE06": -0.26, "HISS": 0.25, "TASK": -1.23}, "against amorphous In₃GaZn₂O₈": {"under the valence edge": ["HSE06", "TASK"], "in the gap": ["HISS"]}, "in_HSE06": {"both_charges_can_be_the_lowest": true, "mass_weighted_distortion_angstrom_root_u": 4.4, "from the edges of amorphous In₃GaZn₂O₈, eV": {"over_valence": -0.26, "under_conduction": 2.52}, "from the edges of amorphous HfO₂, eV": {"over_valence": 0.17, "under_conduction": 5.39}, "at the fixed atoms of charge 0": {"vertical_level_eV": 1.12, "relaxation_energy_eV": 1.38}, "eV in a cell of twice the area": -0.3}}], "charge_states": [{"charge": "0", "formation_energy_eV": {"HSE06": 8.23, "HISS": 8.43}, "in_HSE06": {"net_spin_moment_mu_B": 1, "atoms": [{"atom": "In261", "bonds_angstrom": {"O84": 2.048, "O128": 2.053, "O182": 2.124, "O129": 2.239, "O130": 2.279}, "iao_charge": 1.19}, {"atom": "O130", "bonds_angstrom": {"Ga11": 1.963, "In261": 2.279, "Hf174": 2.334}, "bond_angles_degrees": [90.3, 116.5, 147.2], "iao_charge": -0.42, "iao_charge_in_the_clean_stack": -0.81}], "new_bonds_angstrom": {"O84–In261": 2.05, "O128–In261": 2.05, "O129–In261": 2.24, "O130–In261": 2.28, "O182–In261": 2.12}, "largest_move_of_a_host_atom_angstrom": {"within 5 Å": 0.2, "beyond": 0.1}, "hirshfeld_spins": {"O130": 0.82}, "hyperfine_couplings_MHz": [{"atom": "O130", "isotope": "O-17", "isotropic": -48.7, "principal_values": [-310.3, 81.5, 82.6]}, {"atom": "In261", "isotope": "In-115", "isotropic": -68.1, "principal_values": [-72.4, -67.0, -65.0]}, {"atom": "Ga11", "isotope": "Ga-69", "isotropic": -65.8, "principal_values": [-69.4, -64.5, -63.4]}, {"atom": "O117", "isotope": "O-17", "isotropic": -7.0, "principal_values": [-25.2, 2.0, 2.1]}], "localised_orbitals": [{"eV": 0.71, "spin": "down", "filling": 0.0, "share_on_the_near_atoms": 0.85, "largest_shares": {"O130": 0.78}}], "included_correction_for_periodic_images_eV": 0.0, "near_atoms_angstrom": {"In261": [0.0, 0.0, 0.0], "O84": [1.88, 0.77, 0.23], "O128": [-1.62, -1.19, 0.42], "O182": [-0.95, 1.73, -0.78], "O129": [-0.64, 0.8, 1.99], "O130": [1.25, -1.86, -0.42], "O195": [-0.48, -0.55, -2.42], "Zn41": [2.79, 0.9, -1.48], "Hf179": [-2.45, -0.69, 2.24], "In15": [-1.76, 1.17, -2.65], "Hf171": [-1.75, 2.64, 1.26], "Zn55": [0.27, 3.24, -1.1], "Ga11": [1.93, -2.07, -2.25], "Hf144": [-3.1, -1.55, -1.04], "Hf146": [2.72, 1.77, 1.77], "O136": [0.02, 3.59, 0.87], "O198": [2.2, 0.26, 3.02], "Hf174": [2.85, -3.36, 0.36]}}, "change of HSE06's formation energy in a cell of twice the area, eV": 0.01}, {"charge": "−1", "formation_energy_eV": {"HSE06": 7.97, "HISS": 8.68, "r²SCAN": 6.93}, "in_HSE06": {"net_spin_moment_mu_B": 0, "atoms": [{"atom": "In261", "bonds_angstrom": {"O128": 2.065, "O84": 2.068, "O130": 2.145, "O182": 2.209, "O129": 2.36, "O195": 2.482}, "iao_charge": 1.2}], "new_bonds_angstrom": {"O84–In261": 2.07, "O128–In261": 2.07, "O129–In261": 2.36, "O130–In261": 2.15, "O182–In261": 2.21, "O195–In261": 2.48}, "largest_move_of_a_host_atom_angstrom": {"within 5 Å": 0.19, "beyond": 0.09}, "included_correction_for_periodic_images_eV": 0.06, "near_atoms_angstrom": {"In261": [0.09, -0.17, -0.04], "O182": [-0.91, 1.67, -0.75], "O84": [1.86, 0.87, 0.24], "O128": [-1.64, -1.19, 0.42], "O129": [-0.62, 0.77, 2.0], "O130": [1.26, -1.92, -0.45], "O195": [-0.49, -0.55, -2.43], "Zn41": [2.77, 0.9, -1.46], "Hf171": [-1.71, 2.6, 1.23], "In15": [-1.77, 1.17, -2.62], "Hf179": [-2.46, -0.7, 2.22], "Zn55": [0.27, 3.21, -1.09], "Ga11": [1.88, -2.07, -2.18], "Hf144": [-3.11, -1.56, -1.04], "Hf146": [2.71, 1.8, 1.78], "O136": [0.04, 3.6, 0.88], "O198": [2.2, 0.26, 3.01]}}, "change of HSE06's formation energy in a cell of twice the area, eV": -0.04}], "to_add_to_HSE06's_formation_energies_eV": {"with Hf from amorphous HfO₂ that is in equilibrium with the element O": -10.39}, "charges_tried_and_not_held": {"HSE06": {"+1": "the charge or a change of bonds went elsewhere in the stack"}, "r²SCAN": {"0": "the charge or a change of bonds went elsewhere in the stack"}}, "agreement_of_the_functionals": {"formation_energies_of_one_sign": "2 of 2"}, "run_times": ["r²SCAN relaxation in our DFT code, 7 runs (260 atoms): 135 to 1,252 s each on 16 vCPUs (AMD EPYC, AMD EPYC 9755, Intel Xeon).", "search of the defect's forms with the learned potential PET-MAD, 2 runs (260 atoms): 241 to 346 s each on 16 vCPUs (AMD EPYC).", "r²SCAN single point with a search for lower states in our DFT code (260 atoms): 209 s on 32 vCPUs (AMD EPYC).", "r²SCAN rough single points on the proposed forms in our DFT code, 2 runs (260 atoms): 66 to 190 s each on 16 vCPUs (AMD EPYC).", "relaxations with a learned potential, and not DFT, 2 runs (260 atoms): 6 to 9 s each on one shared H100.", "r²SCAN single point with a search for lower states in our DFT code (260 atoms): 21 s on one H100.", "r²SCAN relaxation in our DFT code (260 atoms): 14 s on one H100.", "HSE06 relaxation in our DFT code (260 atoms): 35 s on one H200.", "HSE06 single point with a search for lower states in our DFT code (260 atoms): 1,199 s on 32 vCPUs (AMD EPYC).", "HSE06 relaxation in our DFT code (260 atoms): 686 s on 32 vCPUs (Intel Xeon).", "HSE06 relaxation in our DFT code, 5 runs (260 to 520 atoms): 41 to 154 s each on one H100.", "HSE06 single point with a search for lower states in our DFT code, 3 runs (260 atoms): 63 to 79 s each on one H100.", "HISS single point with a search for lower states in our DFT code, 2 runs (260 atoms): 81 to 94 s each on one H100.", "HISS single point with a search for lower states in our DFT code (260 atoms): 1,479 s on 32 vCPUs (AMD EPYC).", "TASK single point with a search for lower states in our DFT code (260 atoms): 25 s on one H100.", "TASK single point with a search for lower states in our DFT code, 2 runs (260 atoms): 177 to 301 s each on 32 vCPUs (AMD EPYC)."]}